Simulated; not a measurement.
{"formula": "LaPt3B", "space_group": "P4mm", "property": "orbital make-up of the electronic states", "method": {"name": "r²SCAN, with Löwdin's projections of the states", "program": "our DFT code", "known_error": "In our tests on 61 crystals, our DFT code and VASP agreed within 0.05 eV on a centre and 1 point on a share nine times in ten, but another choice of orbitals often changes a share by 10 to 60% of itself, and typically moves a centre by 0.1 eV, or by 0.3 for an early metal's d and 0.7 for a metal's p."}, "notes": ["Our DFT code projects the states on free atoms' orbitals, made orthogonal by Löwdin's method, and our own script averages over energy, so counts and shares are approximate.", "A shell's centre is the mean energy of the middle 80% of its filled states, over all its element's atoms, and its marks are the means around their 10% and 90% points. Its count includes its share of the bonds, so a formally empty shell has one too.", "Energies are from the Fermi level, and states are counted down to −12 eV, or −17 for La 5d and B 2p. A shell may have gaps between its marks, so its centre is a mean and needn't be a level. Weight in a distant band can pull a mark far out, and the centre too.", "Densities of states are of both spins, and are converged to about 5%, except beside narrow peaks and in dips. Those at the Fermi level are averaged over about 0.1 eV, so beside a steep edge they take in its tail.", "The rest of the states lies in shells that aren't named, such as most elements' outer s, or in no orbital, as between the atoms. Most metals' empty p shells aren't projected on, so their neighbours' counts and shares take in part of that weight.", "The d shell of La is wide enough to take in part of the neighbours' states, so its weight in the filled states and at the Fermi level can be too high.", "The f shell of La is empty in the free atom, so its count is mixed in from other states, and its weight in the filled states and at the Fermi level depends much on the projection.", "These states are calculated without spin–orbit coupling, which would split Pt 5d."], "values": {"filled_shells": {"La 5d": {"electrons_per_atom": 2.0, "centre_eV": -3.95, "lower_mark_eV": -7.0, "upper_mark_eV": -1.3}, "La 4f": {"electrons_per_atom": 0.3, "centre_eV": -2.88, "lower_mark_eV": -5.3, "upper_mark_eV": -0.9}, "Pt 5d": {"electrons_per_atom": 8.9, "centre_eV": -3.85, "lower_mark_eV": -6.0, "upper_mark_eV": -2.0}, "B 2p": {"electrons_per_atom": 2.5, "centre_eV": -4.64, "lower_mark_eV": -7.0, "upper_mark_eV": -1.3}}, "states_at_the_fermi_level_per_eV_per_atom": 0.11, "mean_states_per_eV_per_atom_in_ranges_from_the_fermi_level": {"−1.5 to 0 eV": 0.29, "−0.3 to 0 eV": 0.1, "0 to 0.3 eV": 0.15, "0 to 1.5 eV": 0.49}, "shares_at_the_fermi_level_percent": {"La 5d": 30, "Pt 5d": 24, "B 2p": 15, "La 4f": 3, "the rest": 28}, "states_at_the_fermi_level_per_eV_per_atom_of_its_element": {"La 5d": 0.17, "La 4f": 0.02, "Pt 5d": 0.047, "B 2p": 0.083}}, "structure": {"cell": {"a": 4.041, "c": 5.135}, "sites": [["La", "1a", 0, 0, 0], ["Pt", "1b", 0.5, 0.5, 0.1134], ["Pt", "2c", 0.5, 0, 0.5155], ["B", "1b", 0.5, 0.5, 0.6993]], "relaxed_in": "r²SCAN", "starting_structure": "a calculated one from the Open Quantum Materials Database"}, "ground_state": {"method": "r²SCAN", "program": "our DFT code", "energy_above_hull_meV_per_atom": 0, "magnetic_order": "none"}, "notes_on_the_results": {"notes": ["Within 1.5 eV of the Fermi level the density of states, per eV and atom and averaged over about 0.1 eV, is highest (0.70) at +0.60 eV. Within 1.5 eV of the Fermi level it is lowest (0.10) at −0.15 eV."]}, "run_times": {"this_property": ["Our DFT code, r²SCAN single point with density of states (5 atoms, 567 k-points, 3,328-point k-mesh for the density of states): 42 s on 4 vCPUs (AMD EPYC)."]}}